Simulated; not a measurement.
{"formula": "Pd3PtZn6", "space_group": "P2_1/m", "property": "relaxed structure and formation energy", "method": {"name": "r²SCAN", "program": "dft", "known_error": "On alloys and other crystals with few anions or none in our tests, it missed measured formation enthalpies by 0.05 eV per atom and volumes by 1.5% on average. Its competing phases and elements may have used any of our builds. Put on one zero, their energies agreed within 0.13 meV per atom in nine of ten, but about one magnetic run in fifty ended in another state."}, "notes": ["A learned potential took the relaxation's first steps, and DFT finished it. No distortion of lower symmetry was looked for, except any that an order of spins or orbitals brings, so the crystal may be unstable against one.", "The values with spin–orbit coupling rest on a further run, with no atom moved. All the others leave it out.", "The hull is built from a list of measured and predicted phases of these elements, in the same method. Most of those were relaxed by a learned potential and then loosely by DFT, which in a few left the potential's cell as it was.", "In our tests the cohesive energies of 22 transition metals missed by 0.4 eV per atom on average, and a compound carries its elements' errors in proportion.", "The states at the Fermi level are averaged over about 0.1 eV.", "A label such as Pd1 counts that element's sites, in the structure's order.", "The formation energy is relative to fcc Pd (ferromagnetic in r²SCAN, unlike the real metal; the moments lower that metal by about 10 meV per Pd atom), fcc Pt and hcp Zn.", "Our list of phases has no other structure of this formula, so none was compared."], "values": {"formation_energy_eV_per_atom": -0.486, "energy_above_hull_meV_per_atom": 48, "cohesive_energy_eV_per_atom": 3.17, "band_gap_eV": 0.0, "states_at_fermi_level_per_eV_per_atom": 0.29, "unenhanced_sommerfeld_coefficient_mJ_per_K2_per_mol_of_atoms": 0.67, "density_g_per_cm3": 10.7, "volume_Å3_per_atom": 14.07, "magnetic_order": "none", "formation_energy_with_spin_orbit_eV_per_atom": -0.478, "band_gap_with_spin_orbit_eV": 0.0, "states_at_fermi_level_with_spin_orbit_per_eV_per_atom": 0.28, "dimensions_of_bonding": 3, "is_polar": false, "nearest_neighbours_Å": {"Pt–Zn": 2.57, "Pd–Zn": 2.59, "Zn–Zn": 2.63}, "neighbours": {"Pd1": "8 Zn (4 at 2.61, 3 at 2.66 and 1 at 2.68 Å), 3 Pd (1 at 2.84 and 2 at 2.92 Å) and 1 Pt at 2.86 Å [anticuboctahedron]", "Pd2": "11 Zn at 2.63 to 2.76 Å and 1 Pd at 2.84 Å [anticuboctahedron]", "Pd3": "9 Zn at 2.59 to 2.72 Å, 1 Pt at 2.87 Å and 2 Pd at 2.92 Å [anticuboctahedron]", "Pt": "8 Zn at 2.57 to 2.66 Å, 2 Pd at 2.86 and 2.87 Å and 2 Pt at 2.91 Å [anticuboctahedron]", "Zn1 and Zn2": "3 Pt at 2.63 to 2.66 Å, 4 Pd at 2.62 to 2.72 Å and 5 Zn at 2.72 to 2.90 Å [anticuboctahedron]", "Zn3": "5 Pd at 2.59 to 2.73 Å, 1 Pt at 2.61 Å and 6 Zn at 2.68 to 2.90 Å [anticuboctahedron]", "Zn4": "8 Zn at 2.63 to 2.87 Å and 4 Pd (1 at 2.64, 1 at 2.66 and 2 at 2.76 Å) [anticuboctahedron]", "Zn5": "1 Pt at 2.57 Å, 4 Pd (1 at 2.61, 2 at 2.63 and 1 at 2.66 Å) and 7 Zn at 2.68 to 2.84 Å [anticuboctahedron]", "Zn6": "7 Pd (3 at 2.61, 2 at 2.71 and 2 at 2.76 Å) and 5 Zn at 2.63 to 2.82 Å [anticuboctahedron]"}, "lowest_mixture_of_other_formulas": [{"formula": "PdZn", "space_group": "P4/mmm", "share_of_atoms": 0.6, "formation_energy_eV_per_atom": -0.596, "structure_is_from": "the Materials Project"}, {"formula": "PtZn3", "space_group": "I4/mmm", "share_of_atoms": 0.4, "formation_energy_eV_per_atom": -0.441, "structure_is_from": "the Materials Project"}], "energy_above_that_mixture_meV_per_atom": 48}, "structure": {"cell": {"a": 7.183, "b": 4.426, "c": 9.506, "beta": 111.41}, "sites": [["Pd", "2e", 0.0828, 0.25, 0.2149], ["Pd", "2e", 0.296, 0.25, 0.0152], ["Pd", "2e", 0.6646, 0.25, 0.6246], ["Pt", "2e", 0.875, 0.25, 0.4199], ["Zn", "2e", 0.0708, 0.25, 0.7157], ["Zn", "2e", 0.2726, 0.25, 0.5136], ["Zn", "2e", 0.4842, 0.25, 0.322], ["Zn", "2e", 0.4996, 0.25, 0.8315], ["Zn", "2e", 0.6943, 0.25, 0.1313], ["Zn", "2e", 0.8917, 0.25, 0.9233]], "relaxed_in": "r²SCAN", "before_relaxation": {"source": "a calculated one from the Alexandria database", "space_group": "P2_1/m", "cell": {"a": 7.284, "b": 4.48, "c": 9.627, "beta": 111.82}, "sites": [["Pd", "2e", 0.0801, 0.25, 0.2138], ["Pd", "2e", 0.2933, 0.25, 0.0144], ["Pd", "2e", 0.665, 0.25, 0.6244], ["Pt", "2e", 0.8733, 0.25, 0.4191], ["Zn", "2e", 0.0694, 0.25, 0.7143], ["Zn", "2e", 0.2712, 0.25, 0.5119], ["Zn", "2e", 0.4818, 0.25, 0.3213], ["Zn", "2e", 0.4977, 0.25, 0.8301], ["Zn", "2e", 0.6915, 0.25, 0.1298], ["Zn", "2e", 0.8895, 0.25, 0.9225]]}}, "notes_on_the_results": {"notes": ["No lower state came from starting with parallel spins."]}, "run_times": {"relaxation_and_ground_state": ["The learned potential PET-MAD, first guess at the structure, which DFT may not use (20 atoms): 12 s on 4 vCPUs (Intel Xeon).", "r²SCAN single point (20 atoms, 36 k-points, spin-polarised): 24 s on 4 vCPUs (Intel Xeon).", "r²SCAN single point, 4 runs (20 atoms): from 8 s (120 k-points, light settings) to 36 s (120 k-points, spin-polarised, light settings) on 16 vCPUs (Intel Xeon), summing to 83 s.", "r²SCAN relaxation, 2 runs (20 atoms): 33 s (140 k-points, 6 steps) and 85 s (320 k-points, 4 steps) on 16 vCPUs (Intel Xeon).", "r²SCAN single point with band energies (20 atoms, 168 k-points, bands at 234 k-points): 66 s on 16 vCPUs (Intel Xeon).", "r²SCAN single point with density of states (20 atoms, 72 k-points, 576-point k-mesh for the density of states): 31 s on 16 vCPUs (Intel Xeon).", "r²SCAN+SOC single point with density of states (20 atoms, 72 k-points, 576-point k-mesh for the density of states): 2.5 min on 16 vCPUs (Intel Xeon).", "Together these used 2.0 vCPU-hours."]}}